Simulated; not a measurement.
{"formula": "WRu3", "space_group": "Pmm2", "property": "surface energy and work function", "of": {"face": "(0 0 1)", "terminations": ["Ru, with W at 0.78 Å beneath it as cut", "Ru, with Ru at 0.71 Å and W at 2.30 Å beneath it as cut"]}, "method": {"name": "r²SCAN on a slab", "program": "dft", "known_error": "In our r²SCAN tests, work functions were 0.2 eV too low on average and up to 0.7 (37 faces of 16 crystals), and five elements' mean surface energies within 21% of measurement; compounds' are untested."}, "notes": ["The surface stress is rough: in our test on one face of a metal, it went from 0.8 to 1.9 N/m with the mesh and the thickness.", "The cut breaks 33.4 Ru–Ru (2.71 Å) and 16.7 W–Ru (2.77 Å) bonds per nm², for the two new faces together.", "The slab's two sides differ, so its energy and stress are their means, and any pair of numbers is in the order of the terminations.", "The slab is bare and stoichiometric. A learned potential (PET-OMat) chose its cut and starting positions, from which r²SCAN relaxed it, with its middle held. A reconstruction may have been missed, and no other thickness was tried.", "The values leave out spin–orbit coupling."], "caution": "The crystal's structure or ground state is in some doubt; see the notes after the results.", "structure": {"cell": {"a": 2.76, "b": 4.34, "c": 4.704}, "sites": [["W", "1a", 0, 0, 0], ["Ru", "1b", 0, 0.5, 0.3389], ["Ru", "1c", 0.5, 0, 0.4891], ["Ru", "1d", 0.5, 0.5, 0.8341]], "relaxed_in": "r²SCAN", "starting_structure": "a calculated one from the Alexandria database", "slab": {"atoms": 12, "thickness_A": 14.1, "surface_cell": {"a": 2.76, "b": 4.34, "gamma": 90.0}}}, "values": {"mean_surface_energy_J_per_m2": 2.75, "work_function_eV": [4.78, 4.69], "mean_tensile_surface_stress_averaged_over_directions_N_per_m": 3.8, "outer_atoms_move_out_from_slab_middle_A": [{"Ru": -0.04}, {"Ru": -0.09}]}, "ground_state": {"method": "r²SCAN", "program": "dft", "energy_above_hull_meV_per_atom": 40, "magnetic_order": "none"}, "notes_on_the_results": {"notes": ["The remaining notes are on the crystal's structure and ground state.", "The crystal lies 40 meV per atom above another structure of this formula, one from the Materials Project in space group P6_3/mmc."]}, "run_times": {"this_property": ["The learned potential PET-OMat, first guess at the structure, which DFT may not use (4 atoms): 13 s on 4 vCPUs (AMD EPYC).", "The learned potential PET-OMat, screening and relaxations of candidate slabs, 3 runs (at most 112 atoms): from 21 s (1 face) to 86 s (12 faces) on 16 vCPUs (AMD EPYC), summing to 2.2 min.", "r²SCAN relaxation in a fixed cell, 4 runs (cell with vacuum): from 20 s (12 atoms, 126 k-points, 6 steps) to 89 s (40 atoms, 42 k-points, 5 steps) on 16 vCPUs (AMD EPYC), summing to 3.0 min.", "r²SCAN single point, 4 runs: from 27 s (8 atoms, 2,100 k-points) to 1.9 min (40 atoms, 100 k-points, cell with vacuum) on 16 vCPUs (AMD EPYC), summing to 3.7 min.", "r²SCAN single point, 4 runs: from 29 s (4 atoms, 3,780 k-points) to 39 s (12 atoms, 260 k-points, cell with vacuum) on 4 vCPUs (AMD EPYC), summing to 2.2 min.", "Together these used 2.5 vCPU-hours.", "These runs were for 4 cuts of its faces together."]}}